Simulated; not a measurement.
{"formula": "Si3N4", "space_group": "Fd-3m", "property": "self-trapping of a carrier as a small polaron", "of": {"carrier": "hole"}, "method": {"name": "r²SCAN supercell at one k-point, searched from several distortions in PBEsol, with the carrier's self-interaction avoided by taking its energy from an orbital of the distorted, neutral cell and its forces from a run with a twentieth of it, and corrected for the cell's size", "program": "VASP 6.6.1, with our DFT code for the permittivities, and pydefect 0.10.1 for the correction", "known_error": "In 34 cases in oxides and halides, of which only three were free holes, it agreed with measurement on whether a carrier traps itself."}, "notes": ["A starting distortion around a single atom was calculated for N, and for no other element.", "The remaining notes are on the crystal's structure and ground state.", "The gap in r²SCAN is typically 20 to 30% too narrow, by our tests."], "caution": "Some of these results are doubtful; see the notes after them.", "values": {"trapping_energy_eV": 0.0}, "structure": {"origin_choice": 2, "cell": {"a": 7.73}, "sites": [["Si", "8a", 0.125, 0.125, 0.125], ["Si", "16d", 0.5, 0.5, 0.5], ["N", "32e", 0.2574, 0.2574, 0.2574]], "relaxed_in": "r²SCAN", "starting_structure": "a calculated one from the Open Quantum Materials Database"}, "ground_state": {"method": "r²SCAN", "program": "our DFT code", "energy_above_hull_meV_per_atom": 161, "magnetic_order": "none"}, "notes_on_the_results": {"notes": ["The supercell has 84 atoms, and its images lie 9.5 Å apart. In that cell, at one mean-value k-point, away from Γ, VASP relaxed one starting distortion with PBEsol, and then with r²SCAN the lowest that stayed localised. In r²SCAN, at that k-point, the undistorted cell's highest filled orbital is 94% on N and 6% on Si, counting only what lies within spheres about the atoms.", "No self-trapped hole was found. Held on a single N (one with 4 Si neighbours), it costs 0.03 eV more than a free hole at the valence-band top, and is on the verge of spreading out. So the trapping energy is given as 0, though that cost is within this method's error. A large polaron, wider than the cell, isn't ruled out.", "The remaining notes are on the crystal's structure and ground state.", "The crystal lies 161 meV per atom above another structure of this formula, a measured one (COD 2102550) in space group P6_3/m."]}, "run_times": {"this_property": ["Our DFT code, r²SCAN single point (14 atoms, 5×5×5 k-mesh): 6 s on 4 vCPUs (AMD EPYC).", "Our DFT code, r²SCAN DFPT Γ-point phonons, permittivity and Born charges with their ground state (14 atoms, 5×5×5 k-mesh, further k-points of its own for the field's response): 12 s on 16 vCPUs (AMD EPYC).", "pydefect, finite-size charge corrections, 2 runs: 3 to 4 s each on 4 vCPUs (AMD EPYC)."]}}